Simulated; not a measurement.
{"formula": "Ba3P3O10Cl", "space_group": "Pca2_1", "property": "relaxed structure and ground state", "method": {"name": "BLYP", "program": "dft", "in_general": "The crystal is relaxed with density functional theory in a plane-wave PAW code, using BLYP, a GGA functional, with spin. DFT starts from a learned potential's guess (PET-MAD or PET-OMat) where that lies near the starting structure, and from the starting structure too where the guess goes far. A few collinear magnetic orders are tried wherever a moment survives, and the relaxation keeps the starting symmetry unless such an order lowers it. All this is at 0 K, for perfectly ordered crystals, without zero-point energy, spin–orbit coupling, a Hubbard U or long-range dispersion forces."}, "structure": {"cell": {"a": 14.682, "b": 5.752, "c": 14.534}, "sites": [["Ba", "4a", 0.0592, 0.0021, 0], ["Ba", "4a", 0.1838, 0.4925, 0.4257], ["Ba", "4a", 0.2012, 1.0056, 0.7127], ["P", "4a", 0.034, 0.5055, 0.6532], ["P", "4a", 0.0812, 0.5122, 0.8589], ["P", "4a", 0.1744, 0.4869, 0.134], ["O", "4a", 0.0067, 0.5251, 0.9321], ["O", "4a", 0.0239, 0.5388, 0.7622], ["O", "4a", 0.05, 0.2517, 0.63], ["O", "4a", 0.0653, 0.4045, 0.1224], ["O", "4a", 0.0998, 0.6815, 0.6129], ["O", "4a", 0.1321, 0.2786, 0.8573], ["O", "4a", 0.1466, 0.722, 0.8634], ["O", "4a", 0.1807, 0.7369, 0.0979], ["O", "4a", 0.2022, 0.4591, 0.2344], ["O", "4a", 0.2192, 0.3025, 0.0715], ["Cl", "4a", 0.1275, 0.9893, 0.372]], "relaxed_in": "BLYP", "starting_structure": "a measured one from the Crystallography Open Database", "before_relaxation": {"space_group": "Pca2_1", "cell": {"a": 14.277, "b": 5.597, "c": 14.159}, "sites": [["Ba", "4a", 0.0577, 0.0127, 0], ["Ba", "4a", 0.1829, 0.4991, 0.4269], ["Ba", "4a", 0.2027, 0.9973, 0.7132], ["P", "4a", 0.0349, 0.5034, 0.6515], ["P", "4a", 0.0852, 0.5137, 0.8594], ["P", "4a", 0.1774, 0.4913, 0.1316], ["O", "4a", 0.0082, 0.5182, 0.9326], ["O", "4a", 0.0298, 0.5447, 0.7604], ["O", "4a", 0.0508, 0.2467, 0.6299], ["O", "4a", 0.0676, 0.4099, 0.1254], ["O", "4a", 0.098, 0.6797, 0.605], ["O", "4a", 0.1385, 0.2804, 0.8571], ["O", "4a", 0.1481, 0.7301, 0.8671], ["O", "4a", 0.1841, 0.7352, 0.0879], ["O", "4a", 0.208, 0.4827, 0.2329], ["O", "4a", 0.2205, 0.2921, 0.0728], ["Cl", "4a", 0.1205, 0.9963, 0.3612]]}}, "values": {"volume_Å3_per_atom": 18.05, "density_g_per_cm3": 3.79, "formation_energy_eV_per_atom": -2.736, "band_gap_eV": 5.15, "least_direct_gap_eV": 5.15, "magnetic_order": "none"}, "measured": ["Measured at an unlisted temperature: a = 14.277 Å, b = 5.597 Å and c = 14.159 Å (Yu et al., Journal of the American Chemical Society, 2013; COD 4120694). The relaxed volume is 8.5% larger. In the measured cell, the relaxed fractional coordinates put every atom within 0.17 Å of its measured place."], "notes_on_the_results": {"notes": ["Relaxed Ba₃P₃O₁₀Cl: space group Pca2_1, 68 atoms in the primitive cell, 18.05 Å³ per atom, 3.79 g/cm³", "Neighbours: Ba1 has 9 O at 2.74 to 3.38 Å and 1 Cl at 3.31 Å [1 more O at 3.87 Å]. Ba2 has 7 O at 2.78 to 3.49 Å and 2 Cl at 3.08 and 3.11 Å [2 more O at 3.82 to 3.87 Å]. Ba3 has 8 O (7 at 2.79 to 2.99 and 1 at 3.46 Å) and 1 Cl at 3.42 Å [1 more O at 3.81 Å]. P1, P2 and P3 have 4 O at 1.52 to 1.68 Å. O1, O6, O7 and O10 have 1 P at 1.53 to 1.54 Å and 3 Ba at 2.78 to 3.26 Å. O2 has 2 P at 1.60 and 1.65 Å (142° apart). O3 has 1 P at 1.52 Å and 2 Ba at 2.88 and 2.89 Å. O4 has 2 P at 1.61 and 1.68 Å (138° apart) and 1 Ba at 2.92 Å. O5 has 1 P at 1.52 Å and 3 Ba (1 at 2.79, 1 at 3.18 and 1 at 3.38 Å). O8 and O9 have 1 P at 1.52 to 1.53 Å and 3 Ba (2 at 2.74 to 2.99 and 1 at 3.46 to 3.49 Å). Cl has 4 Ba at 3.08 to 3.42 Å. The shortest Ba–P distance is 3.50 Å.", "Formation energy: −2.736 eV per atom, from bcc Ba (space group Im-3m), black P (space group Cmce; measured enthalpies usually start from red P or else from white P, which lies higher), O₂ molecules and Cl₂ molecules.", "Magnetism: no moments survive from a start with parallel spins.", "Band gap (BLYP): 5.15 eV, direct, at Γ."]}, "run_times": {"this_calculation": ["The learned potential PET-MAD, first guess at the structure, which DFT may not use (68 atoms): 23 s on 4 vCPUs (Intel Xeon).", "BLYP single point, 2 runs (68 atoms): 30 s (8 k-points, spin-polarised) and 82 s (32 k-points) on 16 vCPUs.", "BLYP relaxation (68 atoms, 8 k-points, 9 steps): 48 s on 16 vCPUs (AMD EPYC).", "BLYP single point with band energies, 2 runs (68 atoms, 8 k-points): 90 s (bands at 4 k-points) and 1.7 min (bands at 24 k-points) on 16 vCPUs (Intel Xeon).", "Together these used 95 vCPU-minutes."]}}